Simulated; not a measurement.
{"formula": "C12H19BiCl2N2", "space_group": "P-1", "property": "band gap", "method": {"name": "HSE06, without phonons or spin–orbit coupling, but for the values that name the coupling", "program": "dft", "known_error": "In our tests on crystals of molecules or rare-gas atoms, HSE06's gap was 2 to 4.6 eV narrower than our G₀W₀'s and 3.8 narrower than one measured band gap, though 0.3 above one edge of absorption."}, "notes": ["HSE06's band edges were sought on its k-mesh, at points where the ground state's bands lie at or near their edges, and where its own levels pointed to a narrower gap. So a place that symmetry doesn't fix is usually taken from those bands, and is only rough.", "The change that spin–orbit coupling makes to the gap is from HSE06 made self-consistent with it.", "Coordinates of k are in the reciprocal axes of the conventional cell."], "structure": {"cell": {"a": 8.143, "b": 10.122, "c": 10.248, "alpha": 66.32, "beta": 75.54, "gamma": 82.54}, "sites": [["N", "2i", 0.2095, 0.2253, 0.4335], ["N", "2i", 0.2822, 0.3389, 0.8356], ["H", "2i", 0.0069, 0.1466, 0.393], ["H", "2i", 0.032, 0.8396, 0.4331], ["H", "2i", 0.0327, 0.6819, 0.5922], ["H", "2i", 0.0614, 0.2295, 0.961], ["H", "2i", 0.0717, 0.4732, 0.8706], ["H", "2i", 0.2156, 0.441, 0.987], ["H", "2i", 0.2125, 0.9072, 0.0808], ["H", "2i", 0.2261, 0.3969, 0.2306], ["H", "2i", 0.2425, 0.7274, 0.9711], ["H", "2i", 0.2396, 0.1644, 0.0415], ["H", "2i", 0.2534, 0.0041, 0.4649], ["H", "2i", 0.2726, 0.8051, 0.7026], ["H", "2i", 0.2804, 0.2234, 0.2212], ["H", "2i", 0.2708, 0.5581, 0.7993], ["H", "2i", 0.4233, 0.3084, 0.2668], ["H", "2i", 0.4283, 0.0971, 0.4543], ["H", "2i", 0.4734, 0.577, 0.2475], ["H", "2i", 0.4848, 0.3074, 0.9415], ["H", "2i", 0.4785, 0.7655, 0.1957], ["C", "2i", 0.027, 0.2114, 0.4514], ["C", "2i", 0.1974, 0.2037, 0.938], ["C", "2i", 0.2052, 0.4603, 0.876], ["C", "2i", 0.2273, 0.943, 0.9635], ["C", "2i", 0.2262, 0.0896, 0.8751], ["C", "2i", 0.2435, 0.8412, 0.9011], ["C", "2i", 0.243, 0.1325, 0.7254], ["C", "2i", 0.2589, 0.8843, 0.7515], ["C", "2i", 0.2603, 0.031, 0.6628], ["C", "2i", 0.2897, 0.2928, 0.2782], ["C", "2i", 0.2921, 0.0829, 0.4993], ["C", "2i", 0.4648, 0.325, 0.8336], ["Bi", "2i", 0.2464, 0.3678, 0.5828], ["Cl", "2i", 0.0878, 0.6201, 0.2935], ["Cl", "2i", 0.4186, 0.683, 0.5144]], "relaxed_in": "r²SCAN+rVV10", "starting_structure": "a measured one from the Crystallography Open Database"}, "values": {"band_gap_eV": 4.66, "gap_type": "indirect", "valence_top_at": "zone-boundary point k = (0, 0.5, 0)", "conduction_bottom_at": "zone-boundary point k = (0, 0.5, 0.5)", "least_direct_gap_eV": 4.7, "least_direct_gap_at": "near k = (0, 0.33, 0.5)", "band_gap_with_spin_orbit_eV": 4.34, "gap_type_with_spin_orbit": "direct, or nearly so", "least_direct_gap_with_spin_orbit_eV": 4.34}, "ground_state": {"method": "r²SCAN+rVV10", "program": "dft", "energy_above_hull_meV_per_atom": 164, "band_gap_eV": 3.91, "band_gap_with_spin_orbit_eV": 3.63, "magnetic_order": "none"}, "run_times": {"this_property": ["HSE06 single point with band energies, 2 runs (72 atoms, 8 k-points): 38 s (bands at 3 k-points) and 48 s (bands at 5 k-points) on 32 vCPUs (Intel Xeon).", "HSE06+SOC single point with band energies (72 atoms, 8 k-points, bands at 3 k-points): 4.1 min on 32 vCPUs (Intel Xeon).", "Together these used 3.0 vCPU-hours."]}}